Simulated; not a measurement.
{"formula": "La5Sb4Te", "space_group": "Immm", "property": "relaxed structure and formation energy", "method": {"name": "r²SCAN+rVV10", "program": "dft", "known_error": "On compounds with a large volume per atom in our tests, it missed measured formation enthalpies by 0.06 eV per atom and volumes by 1.7% on average. Its competing phases and elements may have used one too. Put on one zero, their energies agreed within 0.13 meV per atom in nine of ten, but about one magnetic run in fifty ended in another state."}, "notes": ["A learned potential took the relaxation's first steps, and DFT finished it. No distortion of lower symmetry was looked for, except any that an order of spins or orbitals brings, so the crystal may be unstable against one.", "The values with spin–orbit coupling rest on a further run, with no atom moved. All the others leave it out.", "The hull is built from a list of measured and predicted phases of these elements, in the same method. Most of those were relaxed by a learned potential and then loosely by DFT, which in a few left the potential's cell as it was.", "The states at the Fermi level are averaged over about 0.1 eV.", "A label such as La1 counts that element's sites, in the structure's order.", "The formation energy is relative to double hcp La, rhombohedral Sb and trigonal Te.", "Our list of phases has no other structure of this formula, so none was compared."], "values": {"formation_energy_eV_per_atom": -1.618, "energy_above_hull_meV_per_atom": 3, "cohesive_energy_eV_per_atom": 5.1, "band_gap_eV": 0.0, "states_at_fermi_level_per_eV_per_atom": 0.27, "unenhanced_sommerfeld_coefficient_mJ_per_K2_per_mol_of_atoms": 0.63, "density_g_per_cm3": 6.28, "volume_Å3_per_atom": 34.61, "magnetic_order": "none", "formation_energy_with_spin_orbit_eV_per_atom": -1.621, "band_gap_with_spin_orbit_eV": 0.0, "states_at_fermi_level_with_spin_orbit_per_eV_per_atom": 0.27, "dimensions_of_bonding": 3, "is_polar": false, "nearest_neighbours_Å": {"La–Sb": 3.2, "La–Te": 3.26}, "neighbours": {"La1": "4 Sb at 3.24 Å and 2 Te at 3.26 Å", "La2": "6 Sb (4 at 3.26 and 2 at 3.27 Å) [octahedron]", "La3": "4 Sb (2 at 3.20 and 2 at 3.26 Å) and 2 Te at 3.32 Å", "Sb1": "6 La (2 at 3.24, 2 at 3.26 and 2 at 3.27 Å) [octahedron]", "Sb2": "6 La (2 at 3.20 and 4 at 3.26 Å) [octahedron]", "Te": "6 La (2 at 3.26 and 4 at 3.32 Å) [TeLa₆ octahedron]"}, "lowest_mixture_of_other_formulas": [{"formula": "La6Sb5Te", "space_group": "C2/m", "share_of_atoms": 0.6, "formation_energy_eV_per_atom": -1.609, "structure_is_from": "Alexandria"}, {"formula": "La4Sb3Te", "space_group": "I4/mmm", "share_of_atoms": 0.4, "formation_energy_eV_per_atom": -1.64, "structure_is_from": "Alexandria"}], "energy_above_that_mixture_meV_per_atom": 3}, "structure": {"cell": {"a": 4.61, "b": 6.515, "c": 23.049}, "sites": [["La", "2a", 0, 0, 0], ["La", "4i", 0, 0, 0.1998], ["La", "4i", 0, 0, 0.3965], ["Sb", "4j", 0.5, 0, 0.099], ["Sb", "4j", 0.5, 0, 0.2999], ["Te", "2d", 0.5, 0, 0.5]], "relaxed_in": "r²SCAN+rVV10", "before_relaxation": {"source": "a calculated one from the Alexandria database", "space_group": "Immm", "cell": {"a": 4.621, "b": 6.527, "c": 23.099}, "sites": [["La", "2a", 0, 0, 0], ["La", "4i", 0, 0, 0.1999], ["La", "4i", 0, 0, 0.3967], ["Sb", "4j", 0.5, 0, 0.0991], ["Sb", "4j", 0.5, 0, 0.2999], ["Te", "2d", 0.5, 0, 0.5]]}}, "notes_on_the_results": {"notes": ["The relaxed crystal is itself among the listed phases, one from Alexandria.", "No lower state came from starting with parallel spins."]}, "run_times": {"relaxation_and_ground_state": ["The learned potential PET-MAD, first guess at the structure, which DFT may not use (10 atoms): 9 s on 4 vCPUs (AMD EPYC).", "r²SCAN+rVV10 single point, 4 runs (10 atoms): from 9 s (96 k-points, light settings) to 23 s (336 k-points) on 4 vCPUs (AMD EPYC), summing to 55 s.", "r²SCAN+rVV10 single point (10 atoms, 96 k-points, spin-polarised, light settings): 10 s on 16 vCPUs (Intel Xeon).", "r²SCAN+rVV10 relaxation (10 atoms, 120 k-points, 5 steps): 46 s on 4 vCPUs (Intel Xeon 6975P-C).", "r²SCAN+rVV10 single point with band energies (10 atoms, 120 k-points, bands at 117 k-points): 23 s on 16 vCPUs (Intel Xeon).", "r²SCAN+rVV10 single point with density of states (10 atoms, 64 k-points, 512-point k-mesh for the density of states): 21 s on 4 vCPUs (AMD EPYC).", "r²SCAN+rVV10+SOC single point with density of states (10 atoms, 64 k-points, 512-point k-mesh for the density of states): 4 s on one H100 GPU.", "Together these used 18 vCPU-minutes and 4 s of an H100."]}}